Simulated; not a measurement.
{"formula": "Li2CoRh2O6", "space_group": "C2/m", "property": "relaxed structure and formation energy", "method": {"name": "r²SCAN+U (U = 2.3 eV on Co)", "program": "dft", "known_error": "On oxides and halides with a U in our tests, it missed measured formation enthalpies by 0.03 eV per atom and volumes by 1% on average. Its competing phases and elements may have used any of our builds. Put on one zero, their energies agreed within 0.13 meV per atom in nine of ten, but about one magnetic run in fifty ended in another state."}, "notes": ["A learned potential took the relaxation's first steps, and DFT finished it. No distortion of lower symmetry was looked for, except any that an order of spins or orbitals brings, so the crystal may be unstable against one.", "The hull is built from a list of measured and predicted phases of these elements, in the same method. Most of those were relaxed by a learned potential and then loosely by DFT, which in a few left the potential's cell as it was.", "The energies of the metals with a U, and of O₂, F₂ and Cl₂, each have a shift that is fitted to measured formation enthalpies.", "A label such as O1 counts that element's sites, in the structure's order.", "The formation energy is relative to bcc Li, Co's fitted energy, fcc Rh and O₂'s fitted energy.", "Our list of phases has no other structure of this formula, so none was compared.", "Its gap is called direct or indirect in the zone of the magnetic cell, which is twice as large as the crystal's primitive cell and folds its bands.", "The calculation leaves out spin–orbit coupling, which is strong on Rh, and can change or remove the moments, and with them the order and any gap.", "r²SCAN+U can choose the wrong magnetic order, or give one to a crystal that really has none."], "caution": "Some of these results are doubtful; see the notes after them.", "values": {"formation_energy_eV_per_atom": -1.409, "energy_above_hull_meV_per_atom": 49, "band_gap_eV": 0.59, "gap_is_direct": false, "least_direct_gap_eV": 0.66, "density_g_per_cm3": 5.8, "volume_Å3_per_atom": 9.75, "magnetic_order": "antiferromagnetic", "kind_of_order_is_decided_in_this_method": false, "net_moment_μB_per_formula_unit": 0.0, "dimensions_of_bonding": 3, "is_polar": false, "nearest_neighbours_Å": {"Co–O": 1.9, "Rh–O": 2.0, "Li–O": 2.07}, "neighbours": {"Li": "6 O (2 at 2.07, 2 at 2.15 and 2 at 2.22 Å) [LiO₆ octahedron, angles 82 to 99°]", "Co": "6 O (2 at 1.90 and 4 at 1.94 Å) [CoO₆ octahedron, angles 85 to 95°]", "Rh": "6 O (2 at 2.00 and 4 at 2.04 Å) and 1 Rh at 2.70 Å [RhO₆ octahedron, angles 81 to 102°]", "O1": "1 Co at 1.90 Å, 2 Rh at 2.04 Å and 2 Li at 2.07 Å", "O2": "1 Co at 1.94 Å, 2 Rh at 2.00 and 2.04 Å and 2 Li at 2.15 and 2.22 Å"}, "shortest_distances_of_other_pairs_Å": {"Li–Li": 2.84, "Li–Co": 2.91, "Co–Rh": 2.93, "Li–Rh": 2.95}, "lowest_mixture_of_other_formulas": [{"formula": "LiRh2O4", "space_group": "P2_1/c", "share_of_atoms": 0.636, "formation_energy_eV_per_atom": -1.321, "structure_is_by_analogy": true}, {"formula": "LiCoO2", "space_group": "R-3m", "share_of_atoms": 0.364, "formation_energy_eV_per_atom": -1.699, "structure_is_from": "the Materials Project"}], "energy_above_that_mixture_meV_per_atom": 49}, "structure": {"cell": {"a": 5.207, "b": 8.558, "c": 5.079, "beta": 108.67}, "sites": [["Li", "4g", 0, 0.1659, 0], ["Co", "2c", 0, 0, 0.5], ["Rh", "4h", 0, 0.342, 0.5], ["O", "4i", 0.2266, 0, 0.2715], ["O", "8j", 0.2257, 0.1662, 0.7114]], "relaxed_in": "r²SCAN+U (U = 2.3 eV on Co)", "before_relaxation": {"source": "a calculated one from the Alexandria database", "space_group": "C2/m", "cell": {"a": 5.282, "b": 8.686, "c": 5.154, "beta": 108.45}, "sites": [["Li", "4g", 0, 0.1658, 0], ["Co", "2c", 0, 0, 0.5], ["Rh", "4h", 0, 0.342, 0.5], ["O", "4i", 0.2264, 0, 0.273], ["O", "8j", 0.2245, 0.166, 0.7099]]}}, "notes_on_the_results": {"notes": ["Through its 6 O, Li shares edges with 3 Li, 2 Co and 4 Rh, and corners with 2 Co and 4 Rh. Through its 6 O, Co shares edges with 4 Li and 6 Rh, and corners with 4 Li. Through its 6 O, Rh shares edges with 4 Li, 3 Co and 3 Rh, and corners with 4 Li.", "The magnetic order is undecided, since the lowest states are too close to rank with confidence.", "The gap depends on the order: in r²SCAN+U and on the same k-points, another state, with a net moment of 1.0 μB per formula unit, has a gap that is 0.09 eV narrower.", "Occupations of the d shells' natural orbitals, out of 1 for each spin, with U = 2.3 eV on Co: Co, majority 1.00, 0.99, 0.98, 0.35, 0.33 and minority 1.00, 0.99 × 2, 0.33, 0.32.", "The crystal has moments on Rh, which has no U, and in our tests on such compounds the gap in r²SCAN+U was typically a third of HSE06's."]}, "run_times": {"relaxation_and_ground_state": ["The learned potential PET-OMat, first guess at the structure, which DFT may not use (11 atoms): 7 s on 4 vCPUs (AMD EPYC).", "r²SCAN+U single point, 14 runs (11 atoms): from 14 s (5×5×5 k-mesh, light settings) to 35 s (192 k-points, spin-polarised, light settings) on 4 vCPUs (Intel Xeon), summing to 5.8 min.", "r²SCAN+U single point, 11 runs (spin-polarised): from 9 s to 33 s (both of those: 22 atoms, 72 k-points, light settings) on 16 vCPUs (Intel Xeon), summing to 3.7 min.", "r²SCAN+U search for the lowest filling of the orbitals, 2 runs (11 atoms, 3×3×3 k-mesh, spin-polarised, light settings): 2.8 to 5.0 min each on 4 vCPUs (Intel Xeon).", "r²SCAN+U relaxation (11 atoms, 180 k-points, spin-polarised, 6 steps): 22 s on 16 vCPUs (Intel Xeon).", "r²SCAN+U single point (11 atoms, 5×5×5 k-mesh, spin-polarised, light settings): 50 s on 4 vCPUs (Intel Xeon).", "r²SCAN+U single point, 5 runs (22 atoms, spin-polarised, light settings): from 9 s (60 k-points) to 2.9 min (72 k-points) on 16 vCPUs (Intel Xeon), summing to 8.7 min.", "r²SCAN+U single point with band energies, 3 runs (22 atoms, 196 k-points, spin-polarised): from 11 s (bands at 17 k-points) to 43 s (bands at 206 k-points) on 16 vCPUs, summing to 78 s.", "Together these used 4.7 vCPU-hours."]}}